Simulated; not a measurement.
{"formula": "SnS2", "space_group": "Fd-3m", "property": "point defect", "of": {"defect": "Co on Sn's site"}, "method": {"name": "HSE06 supercell at one k-point, with the atoms held where r²SCAN left them after a search in PBEsol, and corrected for its size", "program": "VASP 6.6.1, with our DFT code for the band gap and the permittivities, and pydefect 0.10.1 for the correction", "known_error": "Twelve levels of V to Ni in five semiconductors, none an oxide or halide, lay 0.2 eV too near the valence band on average and up to 0.75."}, "notes": ["Where Co has a partly filled d or f shell, its levels are less sure, since its structures and spins come from semilocal functionals, and a hybrid too can misplace such a shell.", "Only the nearest neighbours are listed, so longer bonds may be left out.", "The remaining notes are on the crystal's structure and ground state.", "The gap in r²SCAN is typically 20 to 30% too narrow, by our tests."], "caution": "Some of these results are doubtful; see the notes after them.", "values": {"host_band_gap_eV": 2.08, "stable_charges": [2, 0, -1], "transition_levels": [{"charges": "+2/0", "above_valence_band_eV": 0.43, "below_conduction_band_eV": 1.64}, {"charges": "0/-1", "above_valence_band_eV": 0.8, "below_conduction_band_eV": 1.28}]}, "structure": {"origin_choice": 2, "cell": {"a": 10.44}, "sites": [["Sn", "16c", 0, 0, 0], ["S", "32e", 0.2469, 0.2469, 0.2469]], "relaxed_in": "r²SCAN", "starting_structure": "a calculated one from the Materials Project"}, "ground_state": {"method": "r²SCAN", "program": "our DFT code", "energy_above_hull_meV_per_atom": 0, "magnetic_order": "none"}, "notes_on_the_results": {"notes": ["Charges from +3 to −3 were calculated, in a supercell of 48 atoms whose images lie 10.4 Å apart. There, at one mean-value k-point, away from Γ, VASP relaxed 32 defect structures with PBEsol, and then, with r²SCAN, the best at each charge that the defect held. A relaxation stops, often at its first step in the second functional, once it is predicted to gain under 4 meV more in the first or 8 meV in the second, and that gain is counted. One that runs out of steps may have up to 50 meV left. The size correction (after Kumagai and Oba) uses a static permittivity of 12.6.", "VASP then ran HSE06 on five of the defect's structures and on the perfect cell, with the atoms held. Those are the states that were stable in r²SCAN or might become so, with any other spin that lay lowest in PBEsol but that neither of the two could hold, and the hybrid hasn't tested any other charge. The valence-band top is the perfect cell's highest level, moved by r²SCAN's step from its k-point to the true top, and the gap of 2.1 eV is HSE06's by our DFT code. These values leave out spin–orbit coupling, which hardly changes the ground state's gap.", "As the Fermi level rises through the gap, the defect's charge goes from +2 to 0, then −1. (+2/0) lies 0.43 eV above the valence-band top and 1.64 eV below the conduction-band bottom. It takes more than one electron at once (negative U), and there the charge +1 lies 0.34 eV higher. (0/−1) lies 0.80 eV above the valence-band top and 1.28 eV below the conduction-band bottom.", "Counting from the valence-band top, the study from r²SCAN's energies, in the same gap, has (+2/0) at 0.40 eV; (0/−1) at 0.86 eV.", "At a charge of −1, it has 6 S at 2.33 Å, where Sn had 6 S at 2.58 Å. At a charge of 0, with one unpaired electron and 75% of the atoms' spin on one Co, it has 6 S at 2.29 to 2.35 Å, where Sn had 6 S at 2.58 Å. At a charge of +2, with one unpaired electron and 78% of the atoms' spin on one Co, it has 6 S at 2.18 to 2.51 Å, where Sn had 6 S at 2.58 Å, and lies 0.4 Å off the site, and 2 S atoms have moved 0.8 Å towards the defect's site, and two S have formed a bond of 2.10 Å.", "Another form of this crystal is 4 meV per atom lower, so this one may be unstable to a distortion that this supercell can't hold."]}, "run_times": {"this_property": ["Our DFT code, HSE06 single point (12 atoms, 3×3×3 k-mesh): 15 s on 16 vCPUs (AMD EPYC).", "Our DFT code, HSE06 single point with band energies (12 atoms, 3×3×3 k-mesh, bands at 1 k-point): 16 s on 16 vCPUs (AMD EPYC).", "Our DFT code, r²SCAN single point with band energies (12 atoms, 4×4×4 k-mesh, bands at 4 k-points): 7 s on 4 vCPUs (Intel Xeon 6975P-C).", "Our DFT code, r²SCAN DFPT Γ-point phonons, permittivity and Born charges with their ground state (12 atoms, 4×4×4 k-mesh, further k-points of its own for the field's response): 62 s on 4 vCPUs (Intel Xeon 6975P-C).", "pydefect, finite-size charge corrections, 40 runs: 2 to 4 s each on 4 vCPUs, summing to 94 s.", "Its runs, timed or not, include those on the perfect crystal, and the semilocal search for the defect's structures."]}}